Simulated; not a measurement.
{"formula": "Sc2Pt9Sb", "space_group": "P4/mmm", "property": "orbital make-up of the electronic states", "method": {"name": "r²SCAN, with Löwdin's projections of the states", "program": "our DFT code", "known_error": "In our tests on 61 crystals, our DFT code and VASP agreed within 0.05 eV on a centre and 1 point on a share nine times in ten, but another choice of orbitals often changes a share by 10 to 60% of itself, and typically moves a centre by 0.1 eV, or by 0.3 for an early metal's d and 0.7 for a metal's p."}, "notes": ["Our DFT code projects the states on free atoms' orbitals, made orthogonal by Löwdin's method, and our own script averages over energy, so counts and shares are approximate.", "A shell's centre is the mean energy of the middle 80% of its filled states, over all its element's atoms, and its marks are the means around their 10% and 90% points. Its count includes its share of the bonds, so a formally empty shell has one too.", "Energies are from the Fermi level, and states are counted down to −12 eV, or −17 for Sc 3d, Sb 5s and Sb 5p. A shell may have gaps between its marks, so its centre is a mean and needn't be a level. Weight in a distant band can pull a mark far out, and the centre too.", "Densities of states are of both spins, and are converged to about 5%, except beside narrow peaks and in dips. Those at the Fermi level are averaged over about 0.1 eV, so beside a steep edge they take in its tail.", "The rest of the states lies in shells that aren't named, such as most elements' outer s, or in no orbital, as between the atoms. Most metals' empty p shells aren't projected on, so their neighbours' counts and shares take in part of that weight.", "The d shell of Sc is wide enough to take in part of the neighbours' states, so its weight in the filled states and at the Fermi level can be too high.", "These states are calculated without spin–orbit coupling, which would split Pt 5d and Sb 5p."], "structure": {"cell": {"a": 3.987, "c": 12.097}, "sites": [["Sc", "2g", 0, 0, 0.3382], ["Pt", "1c", 0.5, 0.5, 0], ["Pt", "2e", 0, 0.5, 0.5], ["Pt", "2h", 0.5, 0.5, 0.3348], ["Pt", "4i", 0, 0.5, 0.1716], ["Sb", "1a", 0, 0, 0]], "relaxed_in": "r²SCAN", "starting_structure": "a calculated one from the Alexandria database"}, "values": {"filled_shells": {"Sc 3d": {"electrons_per_atom": 1.8, "centre_eV": -3.28, "lower_mark_eV": -5.9, "upper_mark_eV": -0.9}, "Pt 5d": {"electrons_per_atom": 9.0, "centre_eV": -3.48, "lower_mark_eV": -5.8, "upper_mark_eV": -1.2}, "Sb 5s": {"electrons_per_atom": 1.7, "centre_eV": -10.32, "lower_mark_eV": -12.5, "upper_mark_eV": -2.0}, "Sb 5p": {"electrons_per_atom": 3.0, "centre_eV": -5.87, "lower_mark_eV": -8.1, "upper_mark_eV": -1.8}}, "states_at_the_fermi_level_per_eV_per_atom": 0.5, "mean_states_per_eV_per_atom_in_ranges_from_the_fermi_level": {"−1.5 to 0 eV": 0.67, "−0.3 to 0 eV": 0.61, "0 to 0.3 eV": 0.38, "0 to 1.5 eV": 0.36}, "shares_at_the_fermi_level_percent": {"Pt 5d": 83, "Sc 3d": 5, "Sb 5p": 3, "the rest": 9}, "states_at_the_fermi_level_per_eV_per_atom_of_its_element": {"Sc 3d": 0.15, "Pt 5d": 0.55, "Sb 5s": 0.004, "Sb 5p": 0.17}}, "ground_state": {"method": "r²SCAN", "program": "our DFT code", "energy_above_hull_meV_per_atom": 37, "magnetic_order": "none"}, "notes_on_the_results": {"notes": ["Within 1.5 eV of the Fermi level the density of states, per eV and atom and averaged over about 0.1 eV, is highest (0.91) at the lower end of that range. Within 1.5 eV of the Fermi level it is lowest (0.17) at +0.40 eV."]}, "run_times": {"this_property": ["Our DFT code, r²SCAN single point with density of states (12 atoms, 243 k-points, 1,734-point k-mesh for the density of states): 25 s on 16 vCPUs (AMD EPYC)."]}}